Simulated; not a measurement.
{"title": "SiHCl leaving (*Si)SiH₂Cl, on Si(111), with one H on each top Si atom", "sort": "elimination of a divalent product", "process": "chemical etching, by neutral molecules or atoms in a vacuum, with no ions, light or solvent", "equation": "(*Si)SiH₂Cl → *SiH + SiHCl(g)", "notation": "A star marks an atom that is bound to the rest of the solid, a dot a dangling bond, and (g) one molecule or atom in the gas.", "surface": "Si(111), with one H on each top Si atom. In place of one H, a further Si atom with H, H and Cl was bound to the surface.", "series": [{"series": "A surface atom hands back one end group and leaves with two (the surface: Si(111), with one H on each top Si atom; the site: 1; the atom's end groups: H₂Cl; the atom's bonds to the solid: 1; the added atom: Si)", "what_changes": "the group that moves", "here": "H"}, {"series": "A surface atom hands back one end group and leaves with two (the surface: Si(111), with one H on each top Si atom; the site: 1; the atom's bonds to the solid: 1; the added atom: Si; the group that moves: H)", "what_changes": "the atom's end groups", "here": "H₂Cl"}], "method": {"slab": "The slab was cut from the bulk crystal, with 3 bilayers and an H-capped back. The lowest bilayer and its H are held. For this record DFT relaxed all but the 27 held atoms of the slab's 75 (Si₅₅H₁₉Cl), in a periodic cell of 11.53 by 11.53 Å at 120° (1.15 nm²) that is 25 Å high.", "dft": "Plane-wave PAW DFT, with a cutoff of 510 eV (around which the plane waves fade out), a 2×2 mesh of k-points shifted from Γ by 0.5 and 0.5 of a step, Gaussian smearing of 0.01 eV and a dipole correction. Each gas is one molecule in a box, at the same cutoff. Structures were converged on r²SCAN+rVV10's own forces, to 0.03 eV/Å unless a doubt says otherwise, by our optimiser, in which a learned potential only chooses the next point. Each energy is then a single point with a search for lower electronic states, magnetic ones included. The values in HSE06-D3(BJ), rev-vdW-DF2, RPBE and ωB97M-V are such single points on r²SCAN+rVV10's structures, and not those methods' own minima or saddles. RPBE has no dispersion term, so can put a state that dispersion binds, as it does a large adsorbed molecule, far too high.", "search": "Paths were searched with the potential PET-MAD (PET-MAD-S 1.6, learned from r²SCAN without spin), with D3(BJ) added. From 2 choices of reacting atoms it relaxed 112 poses with the bonds half made, tried to climb from 22 of them to saddles, and drove the bonds from 10 other starts, and found 26 paths, repeats included. 2 of the lowest paths were then tried in DFT. The record gives the lowest, preferring those without side reactions. Each saddle has a negative curvature in DFT, and was followed down on both sides. A lower path, or another reaction altogether, may exist. Beside those counts, a second search from 37 new starts, with another learned potential, offered DFT one further path. The lowest product was also sought by a second search, from new starts.", "clusters": "A value “on a cluster” is the slab's in ωB97M-V, plus the named method's less ωB97M-V's on H11ClSi5, which is cut from each structure around the reacting atoms, with H on its 9 cut bonds. A gas is its own cluster. Those runs are the DFT code's, all-electron and scalar-relativistic, with the functionals in x2c-TZVPPall with added diffuse functions, and with no counterpoise correction. CCSD(T) is on restricted Hartree–Fock orbitals, with a frozen core and frozen natural orbitals, in x2c-TZVPPall, and MP2 adds the step to x2c-QZVPPall with diffuse functions, without extrapolating. Whatever the cluster leaves out, such as most of a molecule's binding by dispersion, stays the hybrid's. As a test of the cut, the change from r²SCAN+rVV10 to ωB97M-V in the reaction energy differs by 0.06 eV between cluster and slab, or 2% of that value.", "zero_point_terms": "They are harmonic, from the vibrations of 8 atoms at and around the reacting bonds, with all the others held.", "warnings": "The optimiser's points go through the program's interface for dynamics, which can warn of a trajectory's energy whenever the search jumps to an unrelated structure. A real change of electronic state at a given structure shows against its single point, and is then listed as a doubt."}, "known_errors": ["Against seven measured activation energies of eliminations from silanes, halodisilanes and germanes in the gas, r²SCAN+rVV10 with zero-point terms was off by 0.18 eV on average (8%), and missed our mark on the changes between like reactions (0.28 eV off, or about 100% of their mean size). On those molecules ωB97M-V (7%) and CCSD(T) (5%) met our marks. Taking SiF₂, SiCl₂, GeCl₂ or GeBr₂ out of a whole dimer on a perfect (100) terrace needed about twice the energy that their measured desorption temperatures imply (2.1 eV or 93% more, for an assumed prefactor of 10¹⁴ per second), which missed our mark, so a real face probably loses them by another route.", "In a random 44 steps with a whole barrier, a harder search from another seed moved that by a mean 0.04 eV (3%), and lowered no highest saddle by over 0.05 eV, but in two it found only a barrier 0.3 or 0.5 eV (5 or 48%) higher. Of eight with a partial or stray path, it lowered one by 1.05 eV (75% of those barriers' mean). Of 11 with no barrier, it gave a saddle in one. ", "Energies are electronic ones, extrapolated to no smearing, with no zero-point, thermal or entropy terms and no spin–orbit coupling. They hold for this slab and coverage, and the slab's size wasn't varied for this case."], "reacting_bonds": {"mechanism_searched": "The reacting Si atom hands H to the Si atom below it, and leaves.", "site_and_mechanism": "directly", "bonds_to_form": ["Si46–H74"], "bonds_to_break": ["Si72–H74", "Si72–Si46"]}, "outcome": "One saddle was found on the path. After that the new bonds are made, but what leaves had to be dragged off, and fell back when it was let go, so the path's end is no minimum. The path's end lies 0.59 eV above the saddle, so the whole step needs more than its barrier. The step's largest rise is from the surface before the step to the products apart.", "values": [{"quantity": "barrier, for a part of the step", "definition": "The energy of the saddle less that of the surface before the step.", "eV": {"r²SCAN+rVV10": 1.79, "CCSD(T) on a cluster": 1.96, "HSE06-D3(BJ)": 1.83, "rev-vdW-DF2": 1.67, "RPBE": 1.7, "ωB97M-V": 1.89}, "agreement": "The slab's 4 methods with dispersion span 0.22 eV, or 12% of r²SCAN+rVV10's value.", "zero_point_term_to_add_eV": {"r²SCAN+rVV10": -0.07}}, {"quantity": "largest rise", "definition": "Each method's own largest rise from one state to a later one, between the reactants and the products, among the states that it calculated. In r²SCAN+rVV10 it's from the surface before the step to the products apart.", "eV": {"r²SCAN+rVV10": 2.54, "CCSD(T) on a cluster": 2.37, "HSE06-D3(BJ)": 2.64, "rev-vdW-DF2": 2.26, "RPBE": 1.81, "ωB97M-V": 2.28}, "agreement": "The slab's 4 methods with dispersion span 0.38 eV, or 15% of r²SCAN+rVV10's value.", "zero_point_term_to_add_eV": {"r²SCAN+rVV10": -0.11}}, {"quantity": "reaction energy", "definition": "The energy of the products apart less that of the surface before the step. It's negative where the step releases energy. The surface after was relaxed from this path's end, and may not be in its lowest form.", "eV": {"r²SCAN+rVV10": 2.54, "CCSD(T) on a cluster": 2.37, "HSE06-D3(BJ)": 2.64, "rev-vdW-DF2": 2.26, "RPBE": 1.81, "ωB97M-V": 2.28}, "agreement": "The slab's 4 methods with dispersion agree on the sign, and span 0.38 eV, or 15% of r²SCAN+rVV10's value. RPBE, without dispersion, has the same sign as r²SCAN+rVV10.", "zero_point_term_to_add_eV": {"r²SCAN+rVV10": -0.11}}], "notes": ["Where two minima follow each other on the path, the saddle between them wasn't located. They can differ in conformation or in bonding.", "A separate search over sites and conformers found no product of this equation alone that lies more than 0.05 eV below this path's.", "No rate is given, since the barrier or the vibrations that were calculated don't support one."], "states": {"about": "All of these are r²SCAN+rVV10's, unless a key names another method. An atom's number is its place in the cell, and a bonded neighbour is any atom within about 1.3 times the sum of the covalent radii, which at a saddle can be a mere contact. Energies count from the surface before the step, with any arriving gas far away. An imaginary wavenumber is from DFT's curvature along a direction that the optimiser's model gave, so its size is a lower limit. Stiff vibrations are the harmonic ones above 1300 cm⁻¹, of the atoms around the reacting bonds alone. Bader's charges are left out where their basins were doubtful, and on a slab with covalent bonds between like atoms, where their signs can mislead. Löwdin's are on another scale, and are too positive by the electrons that their orbitals miss, as their mean shows. A slab's gap and edges are those of the whole thin slab at its k-points, surface states and underside included, so they aren't the material's own. Those points omit Γ, so they can overstate even the slab's gap, and serve only to compare states. Where a molecule has no bound empty level, its LUMO is a state of its box. The dipole is the whole cell's, and is positive where its positive end is on top.", "in_order": [{"state": "the surface before the step", "is": "a minimum", "energy_eV": 0.0, "lengths_Å": {"Si46–H74": 3.18, "Si72–H74": 1.48, "Si72–Si46": 2.34}, "stiff_vibrations_per_cm": [2208, 2220], "bonded_neighbours_Å": {"Si46": "Si72 2.34, Si45 2.35, Si43 2.35, Si37 2.35", "Si72": "H73 1.48, H74 1.48, Cl75 2.07, Si46 2.34", "H74": "Si72 1.48"}, "loewdin_charges_e": {"Si46": 0.0, "Si72": 0.63, "H74": -0.07, "mean of all atoms": 0.04}, "gap_eV": {"r²SCAN+rVV10": 1.42, "HSE06-D3(BJ)": 1.85}, "band_edges_from_the_vacuum_eV": {"r²SCAN+rVV10": {"highest_filled": -5.22, "lowest_empty": -3.8}, "HSE06-D3(BJ)": {"highest_filled": -5.47, "lowest_empty": -3.62}}, "dipole_e_Å": -0.11}, {"state": "the path's start", "is": "a minimum", "energy_eV": 0.0, "lengths_Å": {"Si46–H74": 3.18, "Si72–H74": 1.48, "Si72–Si46": 2.34}}, {"state": "the saddle", "is": "a saddle", "energy_eV": 1.79, "lengths_Å": {"Si46–H74": 1.72, "Si72–H74": 1.68, "Si72–Si46": 2.39}, "angles_deg": {"Si72–H74–Si46": 89, "Si72–Si46–H74": 45}, "imaginary_wavenumber_per_cm": 182, "stiff_vibrations_per_cm": [1466, 2137], "bonded_neighbours_Å": {"Si46": "H74 1.72, Si37 2.35, Si45 2.35, Si43 2.37, Si72 2.39", "Si72": "H73 1.50, H74 1.68, Cl75 2.09, Si46 2.39", "H74": "Si72 1.68, Si46 1.72"}, "loewdin_charges_e": {"Si46": 0.19, "Si72": 0.36, "H74": 0.0, "mean of all atoms": 0.04}, "gap_eV": {"r²SCAN+rVV10": 1.43, "HSE06-D3(BJ)": 1.85}, "dipole_e_Å": -0.19}, {"state": "intermediate 1", "is": "a minimum", "energy_eV": 1.79, "lengths_Å": {"Si46–H74": 1.63, "Si72–H74": 1.75, "Si72–Si46": 2.47}}, {"state": "the path's end", "is": "no minimum, but the point to which the atoms were dragged", "energy_eV": 2.39, "lengths_Å": {"Si46–H74": 1.51, "Si72–H74": 3.05, "Si72–Si46": 4.43}}, {"state": "the surface after the step", "is": "a minimum", "lengths_Å": {"Si46–H74": 1.5}, "stiff_vibrations_per_cm": [2145], "bonded_neighbours_Å": {"Si46": "H74 1.50, Si37 2.35, Si45 2.35, Si43 2.35", "H74": "Si46 1.50"}, "loewdin_charges_e": {"Si46": 0.15, "H74": -0.05, "mean of all atoms": 0.04}, "gap_eV": {"r²SCAN+rVV10": 1.42, "HSE06-D3(BJ)": 1.85}, "band_edges_from_the_vacuum_eV": {"r²SCAN+rVV10": {"highest_filled": -5.04, "lowest_empty": -3.62}, "HSE06-D3(BJ)": {"highest_filled": -5.27, "lowest_empty": -3.42}}, "dipole_e_Å": 0.0}, {"state": "the leaving gas", "is": "a molecule of SiHCl", "stiff_vibrations_per_cm": [2001], "bonded_neighbours_Å": {"Si72": "H73 1.53, Cl75 2.08"}, "loewdin_charges_e": {"Si72": 0.46, "mean of all atoms": 0.06}, "homo_lumo_gap_eV": {"r²SCAN+rVV10": 2.43, "HSE06-D3(BJ)": 3.25}}]}, "structures": {"about": "Positions in Å of the reacting groups and the atoms that hold them, with the vacuum along +z. The minima and saddles are r²SCAN+rVV10's. The slab is periodic in its plane, so two bonded atoms may be printed a cell apart.", "the path's start": "Si37 5.77 5.55 13.76; Si43 1.92 5.55 13.77; Si45 3.84 2.21 13.78; Si46 3.85 4.44 14.53; Si72 4.00 4.56 16.86; H73 5.25 3.93 17.34; H74 3.98 5.97 17.31; Cl75 2.42 3.59 17.77", "the saddle": "Si37 5.81 5.57 13.78; Si43 1.93 5.55 13.75; Si45 3.84 2.20 13.78; Si46 3.89 4.43 14.51; Si72 4.62 4.12 16.76; H73 4.95 5.40 17.47; H74 3.47 5.12 16.04; Cl75 3.27 3.12 18.00", "the surface after the step": "Si37 5.77 5.55 13.77; Si43 1.92 5.55 13.77; Si45 3.84 2.22 13.77; Si46 3.84 4.44 14.53; H74 3.84 4.44 16.02"}, "run_times": ["relaxations with the learned potential PET-MAD and D3(BJ) (75 atoms): 46 s on 8 vCPUs (Intel Xeon).", "r²SCAN+rVV10 relaxation, with the learned potential PET-MAD choosing the steps, 8 runs (72 to 75 atoms): 29 to 61 s each on 16 vCPUs (AMD EPYC, Intel Xeon).", "r²SCAN+rVV10 single point, with a search for lower electronic states, 12 runs (72 to 75 atoms): 41 to 152 s each on 16 vCPUs (AMD EPYC, Intel Xeon).", "search for the step's paths with the learned potential PET-MAD and D3(BJ) (75 atoms): 773 s on 16 vCPUs (AMD EPYC).", "starts for a second search with the learned potential PET-MAD and D3(BJ) (75 atoms): 178 s on 8 vCPUs (Intel Xeon).", "searches for saddles and their ends with a learned potential, and not DFT (75 atoms): 45 s on one shared H100.", "single points on a second search's paths with the learned potential PET-MAD and D3(BJ) (75 atoms): 30 s on 4 vCPUs (Intel Xeon).", "r²SCAN+rVV10 search for saddles and their ends in the DFT code, with the learned potential PET-MAD choosing the steps (75 atoms): 966 s on 16 vCPUs (AMD EPYC).", "search for the lowest product with the learned potential PET-MAD and D3(BJ) (75 atoms): 56 s on 16 vCPUs (AMD EPYC).", "first guesses at the step's saddles with the learned potential PET-MAD and D3(BJ) (75 atoms): 301 s on 16 vCPUs (AMD EPYC).", "relaxations with a learned potential, and not DFT (72 atoms): 8 s on one shared H100.", "checks of the proposed structures with the learned potential PET-MAD and D3(BJ) (75 atoms): 12 s on 8 vCPUs (Intel Xeon).", "r²SCAN+rVV10 relaxation of a molecule in the DFT code, with the learned potential PET-MAD choosing the steps (3 atoms): 24 s on 8 vCPUs (AMD EPYC).", "r²SCAN+rVV10 single point of a molecule in the DFT code, with a search for lower electronic states (3 atoms): 30 s on 8 vCPUs (AMD EPYC).", "rev-vdW-DF2 single point of a molecule in the DFT code, with a search for lower electronic states (3 atoms): 28 s on 8 vCPUs (AMD EPYC).", "RPBE single point of a molecule in the DFT code, with a search for lower electronic states (3 atoms): 15 s on 8 vCPUs (AMD EPYC).", "HSE06-D3(BJ) single point of a molecule in the DFT code, with a search for lower electronic states (3 atoms): 20 s on 8 vCPUs (AMD EPYC).", "ωB97M-V single point of a molecule in the DFT code, with a search for lower electronic states (3 atoms): 52 s on 8 vCPUs (AMD EPYC).", "rev-vdW-DF2 single point, with a search for lower electronic states (75 atoms): 32 s on 16 vCPUs (AMD EPYC).", "RPBE single point, with a search for lower electronic states (75 atoms): 20 s on 16 vCPUs (AMD EPYC).", "HSE06-D3(BJ) single point, with a search for lower electronic states (75 atoms): 13 s on one H200.", "ωB97M-V single point, with a search for lower electronic states (75 atoms): 28 s on one H200.", "rev-vdW-DF2 single points on 2 structures in the DFT code, with a search for lower electronic states (75 atoms): 84 s on 16 vCPUs (AMD EPYC).", "RPBE single points on 2 structures in the DFT code, with a search for lower electronic states (75 atoms): 53 s on 16 vCPUs (AMD EPYC).", "HSE06-D3(BJ) single points on 2 structures in the DFT code, with a search for lower electronic states (75 atoms): 22 s on one H200.", "ωB97M-V single points on 2 structures in the DFT code, with a search for lower electronic states (75 atoms): 54 s on one H200.", "r²SCAN+rVV10 force constants by finite differences in the DFT code, 3 runs (72 to 75 atoms): 238 to 285 s each on 16 vCPUs (AMD EPYC, Intel Xeon).", "r²SCAN+rVV10 force constants by finite differences in the DFT code (3 atoms): 48 s on 8 vCPUs (AMD EPYC).", "single points of a molecule or a capped cluster in HSE06-D3(BJ), ωB97M-V, r²SCAN+rVV10, in a triple-zeta basis, in the DFT code, 4 runs (3 to 17 atoms): 6 to 17 s each on 8 vCPUs (AMD EPYC, Intel Xeon).", "CCSD(T) of a molecule or a capped cluster in a triple-zeta basis, with MP2 in a quadruple-zeta one, in the DFT code, 2 runs (17 atoms): 34 to 44 s each on 16 vCPUs (AMD EPYC).", "CCSD(T) of a molecule or a capped cluster in a triple-zeta basis, with MP2 in a quadruple-zeta one, in the DFT code, 2 runs (3 to 14 atoms): 8 to 55 s each on 8 vCPUs (AMD EPYC, Intel Xeon)."]}